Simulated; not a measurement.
{"step": "cyclo[CH(O)CH2CH2CHCHCH]* → cyclo[CCH(O)CH2CH2CHCH]* + H*", "face": "Ru(10-11)", "about": "Part of a network of reactions for the thermal atomic layer deposition of Ru on itself. The slab was cut from the crystal at rev-vdW-DF2's lattice (a = 2.711, c = 4.276 Å), and is 6.5 Å thick, with its lowest 50% of atoms held. In rev-vdW-DF2 its surface energy is 10% above that of the lowest face that was tried, (0001). In rev-vdW-DF2's tests of this slab with Cl, CO and an adatom, a finer k-mesh than the energies' moved an energy of adsorption by up to 0.02 eV (1.0%), a wider cell (where the site was the same) by 0.008 eV (0.4%), and more held layers by 0.09 eV (4.8%), where the percentages are of those energies' mean size.", "method": "Plane-wave PAW DFT in our DFT code. rev-vdW-DF2 made the structures and vibrations, from starts that learned potentials proposed, and r²SCAN+rVV10, optB88-vdW and RPBE are single points on those structures. optB88-vdW is close kin to rev-vdW-DF2, so their agreement shows little, and RPBE has no dispersion, so it binds large fragments too weakly. A star marks what is adsorbed. Each fragment is alone in its cell on a clean face, where a film that grows is crowded and rough. Energies are electronic, with no zero-point energy unless they say so. The slab is Ru56, with its lowest 28 atoms held, in a cell of 0.93 nm² by 25 Å, with a dipole correction. Its k-mesh is 2×2 shifted for structures and 3×3 for energies, which are extrapolated from a Gaussian smearing of 0.2 eV. Each energy had a search for lower electronic states. rev-vdW-DF2's also tested for a magnet, and the other methods have spin only where it found one. Wavenumbers are with the slab held still, so by the reduced mass the stretch of a bond to one of its atoms is too low, by up to about half where that atom is much the lighter. Reactants and products are each at their lowest found, and apart, from runs that aren't among those timed here. Atoms count as bonded within 1.22 times the sum of their covalent radii plus 0.1 Å, and hollows of different stacking aren't told apart.", "search": "The learned potential PET-MAD began 18 scans and 40 guesses with the bonds half made, and refined the lowest, which it also tried at 24 other places. Another learned potential climbed from 32 copies of the lowest tops. DFT tried 3 of the lowest paths, and a lower one may exist. Moves between sites and conformers are taken to be faster than the step. One calculator jumped between all these structures, which is the likely cause of any warning on its trajectory's energy.", "known_errors": ["Against 15 barriers of small molecules on Ru, Rh, Ir and NiAl, derived from measurements (three are those of functionals that match molecular beams, one of them RPBE), the mean absolute error was 0.41 eV (46% of the mean size) in rev-vdW-DF2, 0.50 (55%) in r²SCAN+rVV10, 0.35 (39%) in optB88-vdW and 0.16 (18%) in RPBE. On average rev-vdW-DF2 put the 7 from the gas 0.56 eV (77%) too low, the 5 splittings on the surface 0.29 eV (31%) too low and the 3 recombinations 0.28 eV (22%) too high. In rev-vdW-DF2, 29 differences between them of over 0.2 eV (0.87 on average) were 58% off, and 86% had the right sign. So rev-vdW-DF2 missed our pass mark (0.2 eV and 25%, with differences under 50% off and 85% right in sign). RPBE met it. Trends between faces are barely tested. No measured case had a halogen, a precursor or a large ligand, or was on Mo or a silicide.", "A random 162 steps were searched again on PET-MAD alone, about three times as hard and from another seed. In rev-vdW-DF2 its top was over 0.1 eV lower (about 14% of a typical barrier) in 24, and that much higher in 11. Only 10 of the lower ones were converged saddles that lead to the products, and those were at most 0.5 eV lower.", "As a test of the program alone, VASP made r²SCAN+rVV10 single points on the same structures for 1099 steps of smaller fragments without spin. Its barriers differed from our DFT code's by a mean 0.004 eV (0.6% of their mean size), and by at most 0.03."], "outcome": "The top is a saddle that was converged on DFT's forces, with a negative curvature along its mode. DFT relaxations from its two sides gave the structures before and after it. Those could stop at 0.05 eV/Å, so either may be a shelf and no true minimum.", "top_above_the_reactants_eV": {"rev-vdW-DF2": 0.32, "r²SCAN+rVV10": 0.32, "optB88-vdW": 0.42, "RPBE": 0.54, "range": "0.22 eV, 55% of their mean size (0.10 eV without RPBE)"}, "reaction_energy_eV": {"rev-vdW-DF2": -0.29, "r²SCAN+rVV10": -0.35, "optB88-vdW": -0.18, "RPBE": -0.07, "range": "0.28 eV, 126% of their mean size (0.17 eV without RPBE)", "signs": "agree"}, "rates": {"about": "By transition-state theory, at kT/h over the highest in free energy of the top and the two sides, with no tunnelling, diffusion or count of equivalent paths. Where two fragments meet, a constant is per site, and is to be multiplied by both coverages. The adsorbate's atoms vibrate harmonically on a rigid slab, with imaginary modes and those under 50 cm⁻¹ raised to that, which understates the entropy of what is loosely bound.", "°C": [200, 300, 400], "forward": {"rev-vdW-DF2_zero_point_change_to_the_top_eV": -0.21, "rev-vdW-DF2_prefactor_over_the_top_at_300_°C_per_s": "6.9e+12", "log10_rate_constant_per_s": {"rev-vdW-DF2": [11.6, 11.9, 12.1], "r²SCAN+rVV10": [11.6, 11.9, 12.1], "optB88-vdW": [10.5, 11.0, 11.3], "RPBE": [9.2, 9.9, 10.4], "range": [2.4, 2.0, 1.7], "range_without_RPBE": [1.1, 0.9, 0.8]}}, "backward": {"rev-vdW-DF2_zero_point_change_to_the_top_eV": -0.02, "rev-vdW-DF2_prefactor_over_the_top_at_300_°C_per_s": "1.3e+13", "log10_rate_constant_per_s": {"rev-vdW-DF2": [6.8, 7.9, 8.8], "r²SCAN+rVV10": [6.2, 7.4, 8.3], "optB88-vdW": [6.8, 8.0, 8.8], "RPBE": [6.8, 7.9, 8.7], "range": [0.6, 0.6, 0.5], "range_without_RPBE": [0.6, 0.6, 0.5]}}}, "in_rev-vdW-DF2": {"apart": {"cyclo[CH(O)CH2CH2CHCHCH]*": "O to 2 Ru; C to 2 Ru; H to 1 Ru; C to 1 Ru (×2)", "H*": "H to 3 Ru", "cyclo[CCH(O)CH2CH2CHCH]*": "O to 2 Ru; C to 2 Ru (×2); C to 1 Ru; H to 1 Ru"}, "along_the_path": {"before": {"eV_against_the_top_on_the_structures_mesh": -0.34, "parting_C4–H5_Å": 1.15, "bonded": "O to 2 Ru; C to 2 Ru; H to 1 Ru (×2); C to 1 Ru (×2)"}, "top": {"eV_against_the_top_on_the_structures_mesh": 0.0, "parting_C4–H5_Å": 1.6, "bonded": "O to 2 Ru; C to 2 Ru; H to 1 Ru (×2); C to 1 Ru (×2)"}, "after": {"eV_against_the_top_on_the_structures_mesh": -0.6, "parting_C4–H5_Å": 2.92, "bonded": "O to 2 Ru; C to 2 Ru; H to 3 Ru; C to 1 Ru (×2); H to 1 Ru"}}, "at_the_top": {"bonds_to_the_slab_Å": {"O1–Ru(s)": [2.09, 2.12], "C4–Ru(s)": [2.11, 2.11], "H5–Ru(s)": [1.69], "C6–Ru(s)": [2.23], "C8–Ru(s)": [2.21], "H12–Ru(s)": [1.9]}, "own_bonds_Å": {"O1–C2": 1.45, "C2–C4": 1.51, "C4–C6": 1.45, "C6–C8": 1.47, "C8–C10": 1.52, "C10–H12": 1.15, "C2–C13": 1.54, "C10–C13": 1.54}, "bader_charge_e": -0.98, "bader_charges_e": {"O1": -0.97, "C2": 0.48, "C4": -0.26, "C6": -0.17, "C8": -0.13, "C10": 0.03, "C13": 0.04}, "work_function_eV": {"clean": 5.2, "with_it": 4.15}, "d_band_centre_of_the_bonded_atoms_when_clean_eV": -1.38, "largest_move_of_a_slab_atom_Å": 0.14, "wavenumbers_cm-1": "862i 115 149 182 232 238 330 338 370 414 432 474 520 548 613 651 768 798 832 867 889 909 958 973 1038 1069 1146 1149 1182 1229 1260 1276 1289 1302 1312 1404 1419 1744 2409 2622 2892 2931 2932 2982 2988", "structure_Å": "O1 0.00 0.00 1.53; C2 0.10 -1.20 2.34; H3 -0.78 -1.17 3.01; C4 0.02 -2.45 1.49; H5 -1.35 -3.27 1.62; C6 1.02 -3.50 1.62; H7 0.65 -4.56 1.71; C8 2.40 -3.22 2.03; H9 2.86 -4.02 2.64; C10 2.62 -1.82 2.59; H11 3.45 -1.84 3.31; H12 2.97 -1.00 1.86; C13 1.36 -1.20 3.23; H14 1.12 -1.79 4.13; H15 1.56 -0.17 3.55; Ru(s) 1.07 0.23 -0.25; Ru(s) -1.57 0.25 0.13; Ru(s) 1.05 -2.46 -0.35; Ru(s) -1.58 -2.54 0.12; Ru(s) 3.33 -3.78 0.11; Ru(s) 3.37 -1.09 0.01"}}, "run_times": ["a search for a fragment's poses with the learned potential PET-MAD (71 atoms): 443 s on 16 vCPUs (AMD EPYC).", "a search for a step's saddles with the learned potential PET-MAD (71 atoms): 395 s on 16 vCPUs (AMD EPYC).", "rev-vdW-DF2 search for a saddle and its ends in our DFT code, with the learned potential PET-MAD choosing the steps (71 atoms): 917 s on 16 vCPUs (Intel Xeon).", "rev-vdW-DF2 relaxation of a slab in our DFT code (56 atoms): 27 s on 16 vCPUs (AMD EPYC).", "rev-vdW-DF2 single point on a slab in our DFT code, with a search for lower electronic states, 3 runs (56 to 71 atoms): 19 to 666 s each on 16 vCPUs (AMD EPYC, Intel Xeon).", "r²SCAN+rVV10 single point on a slab in our DFT code, with a search for lower electronic states, 2 runs (56 to 71 atoms): 107 to 199 s each on 16 vCPUs (AMD EPYC, Intel Xeon).", "optB88-vdW single point on a slab in our DFT code, with a search for lower electronic states, 2 runs (56 to 71 atoms): 68 to 230 s each on 16 vCPUs (Intel Xeon).", "RPBE single point on a slab in our DFT code, with a search for lower electronic states, 2 runs (56 to 71 atoms): 29 to 36 s each on 16 vCPUs (AMD EPYC).", "searches for saddles and their ends with a learned potential, and not DFT (71 atoms): 12 s on one shared H100.", "rev-vdW-DF2 force constants of an adsorbate by finite differences in our DFT code, 3 runs (71 atoms): 375 to 563 s each on 16 vCPUs (AMD EPYC, Intel Xeon)."]}